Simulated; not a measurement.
{"formula": "BaIrTeO6", "space_group": "P312", "property": "relaxed structure and formation energy", "method": {"name": "r²SCAN", "program": "The DFT code, and the DFT code for spin–orbit coupling, in r²SCAN's locally collinear form", "known_error": "On oxides and halides in our tests, it missed measured formation enthalpies by 0.07 eV per atom and volumes by 1% on average. Its competing phases and elements may have used one too. Put on one zero, their energies agreed within 0.13 meV per atom in nine of ten, but about one magnetic run in fifty ended in another state."}, "notes": ["A learned potential took the relaxation's first steps, and DFT finished it. No distortion of lower symmetry was looked for, except any that an order of spins or orbitals brings, so the crystal may be unstable against one.", "The values with spin–orbit coupling rest on a further run, with no atom moved and the spins started along c. All the others leave it out.", "The hull is built from a list of measured and predicted phases of these elements, in the same method. Most of those were relaxed by a learned potential and then loosely by DFT, which in a few left the potential's cell as it was.", "In our tests the cohesive energies of 22 transition metals missed by 0.4 eV per atom on average, and a compound carries its elements' errors in proportion.", "The formation energy is relative to bcc Ba, fcc Ir, trigonal Te and O₂ molecules.", "Our list of phases has no other structure of this formula, so none was compared.", "The magnetic orders were compared without spin–orbit coupling, which is strong on Ir, and can change which is lowest.", "r²SCAN can choose the wrong magnetic order, or give one to a crystal that really has none."], "caution": "Some of these results are doubtful; see the notes after them.", "values": {"formation_energy_eV_per_atom": -1.59, "energy_above_hull_meV_per_atom": 25, "cohesive_energy_eV_per_atom": 4.75, "band_gap_eV": 0.47, "gap_is_direct": false, "least_direct_gap_eV": 0.51, "density_g_per_cm3": 6.57, "volume_Å3_per_atom": 15.54, "magnetic_order": "ferromagnetic", "kind_of_order_is_decided_in_this_method": false, "net_moment_μB_per_formula_unit": 1.0, "formation_energy_with_spin_orbit_eV_per_atom": -1.596, "band_gap_with_spin_orbit_eV": 0.52, "dimensions_of_bonding": 3, "is_polar": false, "nearest_neighbours_Å": {"Te–O": 1.96, "Ir–O": 2.01, "Ba–O": 2.69}, "neighbours": {"Ba": "6 O at 2.69 Å [BaO₆ octahedron, angles 80 to 101°]", "Ir": "6 O at 2.01 Å [IrO₆ octahedron, angles 78 to 97°]", "Te": "6 O at 1.96 Å [TeO₆ octahedron, angles 81 to 96°]", "O": "1 Te at 1.96 Å, 1 Ir at 2.01 Å (Te–O–Ir 101°) and 1 Ba at 2.69 Å"}, "lowest_mixture_of_other_formulas": [{"formula": "BaTeO4", "space_group": "Pbcn", "share_of_atoms": 0.667, "formation_energy_eV_per_atom": -1.948, "structure_is_from": "the Materials Project"}, {"formula": "IrO2", "space_group": "P4_2/mnm", "share_of_atoms": 0.333, "formation_energy_eV_per_atom": -0.949, "structure_is_from": "the Materials Project"}], "energy_above_that_mixture_meV_per_atom": 25}, "structure": {"cell": {"a": 5.282, "c": 5.788}, "sites": [["Ba", "1a", 0, 0, 0], ["Ir", "1d", "1/3", "2/3", 0.5], ["Te", "1f", "2/3", "1/3", 0.5], ["O", "6l", 0.3815, 0.0069, 0.6884]], "relaxed_in": "r²SCAN", "before_relaxation": {"source": "a calculated one from the Alexandria database", "space_group": "P312", "cell": {"a": 5.355, "c": 5.835}, "sites": [["Ba", "1a", 0, 0, 0], ["Ir", "1d", "1/3", "2/3", 0.5], ["Te", "1f", "2/3", "1/3", 0.5], ["O", "6l", 0.378, 0.0027, 0.6888]]}}, "notes_on_the_results": {"notes": ["Through its 6 O, Ba shares corners with 6 Ir and 6 Te. Through its 6 O, Ir shares edges with 3 Te, and corners with 6 Ba. Through its 6 O, Te shares edges with 3 Ir, and corners with 6 Ba.", "The magnetic order is undecided, since an order that lay near or below parallel spins in rougher runs has no final run on this structure.", "A distortion to a lower symmetry strains the crystal by up to 0.9% and shifts atoms by up to 0.07 Å, which is averaged out in the structure that is given. Before that averaging, Ir has 6 O (2 at 1.95, 1 at 2.02 and 3 at 2.04 Å).", "Both edges of the gap belong to the minority spin. Its gap is called direct or indirect in the zone of the magnetic cell, which is twice as large as the crystal's primitive cell and folds its bands.", "Spin–orbit coupling changes the gap by at most a third, and on average narrows the direct gaps by under a third of the least one, so the bands are taken not to be inverted by it.", "Without a U, the gap in r²SCAN of a compound with moments on an open d shell can be several times too narrow.", "Spin–orbit coupling takes its largest spin moment from 0.46 to 0.32 μB.", "The two runs' gaps are 0.52 eV with the coupling and 0.49 eV without it. The gap with the coupling is given as it stands, so its difference from the ground state's own gap includes the change of PAW data. With the coupling, single spins ended up to 74° from their starting order and axis, so its changes include that.", "With spin–orbit coupling, Ir's spin density can point many ways within each atom, and r²SCAN has no unique form for that. The run with it takes the locally collinear form, which follows the spin's direction at each point. The gap and Ir's spin can depend strongly on that choice, and on the code. The projected form, which is the DFT code's default and takes only the spin along one axis, tends to give narrower gaps, and the multicollinear form wider ones. None is known to be the most accurate. We haven't tested this form's energies or densities of states against another code."]}, "run_times": {"relaxation_and_ground_state": ["The learned potential PET-MAD, first guess at the structure, which DFT may not use (9 atoms): 13 s on 4 vCPUs (AMD EPYC).", "r²SCAN single point, 9 runs (9 atoms): from 10 s (294 k-points, light settings) to 32 s (150 k-points, spin-polarised, light settings) on 4 vCPUs (AMD EPYC), summing to 3.0 min.", "r²SCAN single point, 10 runs (spin-polarised): from 11 s (18 atoms, 147 k-points, light settings) to 69 s (36 atoms, 96 k-points, light settings) on 16 vCPUs (AMD EPYC), summing to 5.2 min.", "r²SCAN relaxation, 5 runs (spin-polarised): from 13 s (9 atoms, 7×7×7 k-mesh, 6 steps) to 2.7 min (36 atoms, 75 k-points, 6 steps) on 16 vCPUs, summing to 6.0 min.", "r²SCAN single point with band energies, 3 runs (18 atoms, 147 k-points, spin-polarised): from 31 s (bands at 17 k-points) to 53 s (bands at 145 k-points) on 16 vCPUs (AMD EPYC), summing to 2.2 min.", "r²SCAN single point with band energies (18 atoms, 45 k-points, bands at 13 k-points, spin-polarised): 29 s on 16 vCPUs (Intel Xeon).", "r²SCAN+SOC single point with band energies (18 atoms, 45 k-points, bands at 13 k-points, with a search for the band edges over many further k-points): 6.3 min on 16 vCPUs (Intel Xeon).", "Together these used 5.6 vCPU-hours."]}}